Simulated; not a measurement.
{"formula": "Y2Ta4Ga3N3", "space_group": "C2/c", "property": "Bader charges", "method": {"name": "r²SCAN, with Bader's analysis of the density", "program": "our DFT code", "known_error": "In our tests on over 100 crystals, our DFT code's and VASP's mean charges of an element differed by 0.01 e in the median, and by about 0.3 e at most, in perchlorates, where our DFT code's match a calculation with all the electrons."}, "notes": ["A Bader charge is not an oxidation state: in a salt it's usually smaller, and in an alloy it also counts how the atoms share the space.", "Our own script averages the atoms' charges, and gives any maximum of the density on a bond between two like atoms of a non-metal or metalloid to those atoms.", "Electrons between the atoms, as in an electride, count as an atom's unless the density has a maximum there.", "The values leave out spin–orbit coupling."], "values": {"mean_charges_e": {"Y": 1.6, "Ta": 1.24, "Ga": -0.88, "N": -1.84}, "mean_basin_volumes_Å3": {"Y": 14.7, "Ta": 14.7, "Ga": 20.0, "N": 11.0}}, "structure": {"cell": {"a": 9.589, "b": 5.556, "c": 13.998, "beta": 103.54}, "sites": [["Y", "8f", 0.0406, 0.0802, 0.8843], ["Ta", "8f", 0.1108, 0.412, 0.0803], ["Ta", "8f", 0.2251, 0.4208, 0.4196], ["Ga", "4e", 0, 0.4354, 0.25], ["Ga", "8f", 0.2411, 0.1566, 0.2511], ["N", "4c", 0.25, 0.25, 0], ["N", "8f", 0.0831, 0.2475, 0.5]], "relaxed_in": "r²SCAN", "starting_structure": "a calculated one from the Open Quantum Materials Database"}, "ground_state": {"method": "r²SCAN", "program": "our DFT code", "energy_above_hull_meV_per_atom": 118, "magnetic_order": "none"}, "run_times": {"this_property": ["Our DFT code, r²SCAN single point with Bader charges (24 atoms, 243 k-points): 46 s on 16 vCPUs (Intel Xeon)."]}}